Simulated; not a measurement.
{"formula": "Mg14FeSb", "space_group": "P-6m2", "property": "Mössbauer parameters", "of": {"nucleus": "121Sb"}, "method": {"name": "r²SCAN", "program": "dft", "known_error": "In our tests its isomer shifts missed 16 measured ones by 0.5 mm/s on average, and its quadrupole couplings missed 83 measured ones of various elements, three of them Sb's, by 10% in the median."}, "notes": ["The parameters are for atoms at rest. Velocities are for the γ ray of 37.13 keV. The coupling is eQVzz, for the ground level's tabulated quadrupole moment Q of −543 mb (Stone, IAEA, INDC(NDS)-0833, 2021).", "The hyperfine field rests on the calculated magnetic order, leaves out its orbital and dipolar parts, and isn't given as a value. At Sb in Pd₂MnSb it was 15% too large (Phys. Rev. C 13, OSTI 7362589).", "The isomer shift is against InSb, from the density at the nucleus by a straight line that is fitted to the measured shifts of 16 sites. In our tests that line put InSb itself at +0.47 mm/s, and not at zero. How well it ranks similar crystals hasn't been tested.", "Spin–orbit coupling is left out, which can move the gradients at and beside Sb. In our tests it moved some heavy elements' by next to nothing, and Bi's in Bi₂Se₃ by over half.", "The gradients are those of the magnetic state, whose order, uneven filling of the orbitals or slight distortion can give a site a gradient or an asymmetry that the structure's symmetry forbids.", "The remaining notes are on the crystal's structure and ground state.", "r²SCAN puts the magnetic metals Cr, Fe and Co too low in energy beside many of their compounds, so one that has been made can seem unstable, most of all where that element is among its competing phases.", "r²SCAN can give a metal moments that are too large, or that the real one lacks, and can choose the wrong order."], "caution": "Some of these results are doubtful; see the notes after them.", "values": {"sites": {"Sb": {"isomer_shift_mm_per_s": -0.84, "quadrupole_coupling_mm_per_s": -1.77, "Vzz_1e21_V_per_m2": 4.04, "asymmetry": 0.09, "Vzz_axis": "along c", "contact_hyperfine_field_T": null}}}, "structure": {"cell": {"a": 6.282, "c": 10.146}, "sites": [["Mg", "2g", 0, 0, 0.2506], ["Mg", "3j", 0.8341, 0.1659, 0], ["Mg", "3k", 0.8333, 0.1667, 0.5], ["Mg", "6n", 0.498, 0.502, 0.2419], ["Fe", "1c", "1/3", "2/3", 0], ["Sb", "1d", "1/3", "2/3", 0.5]], "relaxed_in": "r²SCAN", "starting_structure": "a calculated one from the Alexandria database"}, "ground_state": {"method": "r²SCAN", "program": "dft", "energy_above_hull_meV_per_atom": 117, "magnetic_order": "ferromagnetic", "kind_of_order_is_decided_in_this_method": false}, "notes_on_the_results": {"notes": ["At Sb, a coarser mesh of k-points changes the quadrupole coupling by 0.19 mm/s.", "At Sb the calculation gives a contact hyperfine field of +11.0 T, counted as positive along the crystal's net spin moment.", "By Löwdin's projections, Sb's valence shell holds 1.92 s and 4.74 p electrons, of which the p orbital along the axis of Vzz holds 1.57 electrons, and the two across it 1.59 each on average. These counts move charge from anions to cations, so they compare only between sites with like neighbours, and to about 0.03 electron. In our tests an imbalance of under 0.2 electron followed the gradient poorly. In a few test crystals an s electron was worth about −19 mm/s of shift, and a p electron +1.", "The remaining notes are on the crystal's structure and ground state.", "The magnetic order is undecided, since an order that lay near or below parallel spins in rougher runs has no final run on this structure.", "A distortion to a lower symmetry strains the crystal by up to 0.4% and shifts atoms by up to 0.02 Å, which is averaged out in the structure that is given."]}, "run_times": {"this_property": ["r²SCAN single point with electric field gradients, 2 runs (32 atoms, spin-polarised): 2.1 min (160 k-points) and 2.7 min (90 k-points) on 16 vCPUs.", "r²SCAN single point (32 atoms, 320 k-points, spin-polarised): 13 min on 16 vCPUs (Intel Xeon).", "Together these used 4.7 vCPU-hours."]}}